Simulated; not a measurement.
{"material": "amorphous SiO₂/largely crystalline HfO₂ with an oxide layer of 50% Y and 50% Zr", "family": "dipole layers between amorphous silica and largely crystalline hafnia", "design": {"dopant": "Y", "codopant": "Zr", "share": 50}, "added_cations_1e14_per_cm2": {"Y": 3.63, "Zr": 3.63}, "method": "Learned potentials made this structure. NEP89 quenched the two films, and PET-MAD relaxed them, and then, with every mass set to 25 u, melted the middle of the stack at 5000 K, held it at 3200 K for 4.5 ps, cooled it to 1400 K in 9 ps and then to 100 K, and relaxed it. r²SCAN at 500 eV (PAW, Γ point, dipole correction) then relaxed it for up to 12 steps, towards 0.12 eV/Å. Atoms tagged 0 stayed where the potentials put them, and those tagged 2 moved as one body. The undoped stacks' and crystalline oxides' values were calculated beforehand in the DFT code, with the same PAW files. A threshold shift is the vacuum step of a blank, which is the same stack with a layer of HfO₂, less this stack's.", "check_against_measurements": "This method missed its check: for six elements, differences between mean shifts were 0.32 V off, where 0.25 was allowed and predicting no change gives 0.44. That supports a large change's direction, and not its size. The other quantities are unchecked. Measured with Y alone, in other stacks: −0.14 V for 0.1 nm of its oxide, and −0.22 V for 0.7 nm (Zheng et al., IEEE Transactions on Electron Devices, 2022). No measured shift was compared for Zr.", "limits": "There is no silicon channel, gate metal or fixed charge, and the layer was put at the interface by hand. The potentials have no explicit long-range electrostatics. PET-MAD's energies favour large dipoles more than r²SCAN's do, so it probably exaggerates differences between layers. The slab's free faces can set its gap. The melt's height is fixed by an assumed volume for each oxide, which the added thickness mostly repeats.", "note": "This is one small glass. Its step scatters from glass to glass by 0.6 to 1.2 V, depending on the layer, so only the mean of many is a prediction. A state's shares are as the DFT code divides it among the atoms, and another division would give other shares.", "zero_of_the_shifts": "The blank only adds HfO₂ to HfO₂, which should shift nothing, yet its vacuum step lies 0.26 ± 0.05 V from that of the stack with no layer, for an unknown cause. So the zero of these shifts is unsure by about that much, and those from the blank were mostly more negative than the measured ones.", "threshold_shift_of_all_cells_V": {"mean": -0.286, "standard_error": 0.068, "cells": 128, "mean_from_the_stack_with_no_layer": -0.021}, "r2SCAN": {"vacuum_step_hafnia_less_silica_eV": -2.025, "slab_gap_eV": 3.648, "highest_filled_state_shares": {"O": 0.95, "Si": 0.02, "Hf": 0.0, "Zr": 0.01, "Y": 0.01}, "lowest_empty_state_shares": {"O": 0.4, "Si": 0.0, "Hf": 0.6, "Zr": 0.01, "Y": 0.0}, "threshold_shift_V": 0.406, "largest_force_left_eV_per_angstrom": 0.119, "dopants": {"Y": {"effective_coordination_number": 5.87, "oxygen_bond_angstrom": 2.288, "share_of_its_oxygens_on_Si": 0.6, "share_of_its_oxygens_on_Hf": 0.55}, "Zr": {"effective_coordination_number": 5.44, "oxygen_bond_angstrom": 2.087, "share_of_its_oxygens_on_Si": 0.64, "share_of_its_oxygens_on_Hf": 0.41}}, "Si_O_Si_bridges": 35, "oxygens_on_one_Si": 27, "O_O_bonds": 0}, "structure_from_the_learned_potentials": {"cell_angstrom": [10.5, 10.5, 29.0], "elements": "O O O O O O Si Si O Si Si O Si Si O O O Si O O O O O Si O Si O O O O O O Si O O Si Si Si O Si O O O O Si O O O Si O O Si Si Si O Si O O O Si O Si O O O Si O O O Si O O O Hf O Hf O O Hf O O O O O Hf Hf O O O O O O Hf O Hf O O O O Hf O O O O O O Hf Hf Hf Hf O O Hf O O O Hf Hf O O O Hf O O O Hf Hf Hf O Hf O O O Hf Hf O O Hf O O O O O Hf Zr O Zr Zr Zr Y O O Y O Y O O O O O O O O O Y O", "tags": "0100101101011100000011111000011001011101100101010000111000100011111111112112211222121222121121121111222111121211222221222121222221211211121121111111111111111111111111", "positions_angstrom": [[6.141, 8.973, 7.318], [8.088, 3.301, 10.787], [9.391, 1.949, 9.078], [10.166, 5.298, 6.272], [1.044, 7.791, 9.943], [6.963, 2.756, 8.43], [8.33, 3.203, 9.218], [0.962, 6.31, 16.629], [1.742, 6.793, 5.5], [4.807, 8.786, 10.405], [8.683, 5.002, 6.878], [7.047, 4.985, 14.551], [4.874, 6.949, 17.071], [1.715, 0.955, 14.244], [5.403, 3.307, 6.472], [3.148, 7.397, 7.676], [1.824, 9.548, 8.001], [3.17, 6.574, 6.272], [3.683, 3.306, 8.45], [4.172, 9.455, 9.067], [8.25, 2.367, 13.268], [6.148, 2.327, 15.106], [8.133, 8.061, 12.071], [3.171, 4.055, 9.816], [6.34, 9.229, 10.585], [0.199, 6.823, 6.022], [8.494, 9.266, 6.594], [4.538, 7.1, 5.543], [6.724, 8.22, 5.022], [2.228, 3.219, 10.808], [0.63, 5.302, 11.214], [7.877, 6.436, 6.656], [0.592, 8.653, 8.588], [2.388, 5.45, 9.393], [10.077, 9.801, 9.071], [9.012, 0.411, 9.557], [9.844, 8.168, 14.465], [5.958, 3.947, 15.192], [7.638, 0.006, 8.832], [7.518, 9.489, 11.658], [3.221, 1.583, 14.649], [3.407, 5.007, 6.523], [8.854, 4.558, 8.451], [4.716, 7.202, 10.11], [5.357, 8.448, 5.961], [6.814, 10.115, 12.988], [4.016, 9.436, 6.303], [2.076, 4.276, 13.261], [8.147, 7.855, 5.812], [7.968, 3.675, 6.192], [6.979, 1.038, 6.484], [7.304, 10.127, 7.305], [1.217, 3.922, 11.911], [5.401, 5.749, 9.975], [4.445, 4.375, 14.801], [4.506, 4.257, 7.439], [0.11, 7.644, 7.424], [5.345, 5.358, 8.352], [1.299, 10.276, 15.278], [3.329, 9.028, 7.751], [9.567, 7.525, 5.044], [6.842, 2.643, 6.82], [5.507, 7.022, 13.381], [9.208, 9.52, 15.02], [3.994, 9.235, 11.744], [8.878, 3.375, 12.228], [4.457, 4.591, 10.668], [8.312, 4.999, 18.404], [6.744, 5.787, 10.838], [1.645, 6.347, 10.527], [0.552, 7.52, 15.446], [8.653, 0.059, 11.114], [10.216, 3.604, 23.976], [2.308, 8.821, 16.0], [1.26, 10.363, 18.165], [10.214, 10.295, 22.45], [4.965, 9.176, 22.163], [6.751, 7.755, 19.713], [4.803, 6.967, 19.938], [4.964, 6.454, 21.964], [4.965, 3.925, 22.154], [6.713, 3.605, 23.973], [3.764, 2.881, 16.866], [8.464, 9.18, 22.158], [5.091, 1.249, 19.845], [6.715, 5.043, 22.444], [10.217, 6.411, 23.916], [10.212, 1.161, 23.927], [7.03, 2.451, 19.538], [1.464, 9.175, 22.159], [10.274, 5.231, 20.211], [3.213, 5.371, 20.253], [1.464, 7.702, 23.547], [3.252, 0.448, 20.236], [3.016, 4.008, 18.39], [8.466, 3.93, 22.162], [6.595, 5.331, 20.316], [2.525, 6.89, 11.779], [10.239, 7.81, 19.947], [8.445, 1.063, 19.839], [4.972, 1.204, 21.966], [8.465, 6.457, 21.961], [3.212, 8.851, 23.978], [6.68, 0.011, 20.333], [9.828, 2.315, 19.112], [3.931, 9.863, 15.841], [6.377, 4.121, 18.761], [1.465, 2.456, 23.552], [8.428, 6.64, 19.73], [4.964, 7.704, 23.55], [8.721, 7.657, 17.843], [5.34, 0.598, 18.004], [10.217, 5.041, 22.444], [3.215, 6.408, 23.92], [1.469, 6.452, 21.962], [10.213, 8.852, 23.974], [3.215, 10.289, 22.449], [2.306, 3.437, 15.304], [6.714, 6.411, 23.918], [6.715, 8.853, 23.976], [8.466, 1.209, 21.966], [1.398, 1.085, 19.743], [1.467, 3.922, 22.158], [10.221, 10.452, 20.304], [3.216, 3.602, 23.975], [3.216, 5.041, 22.445], [8.464, 7.707, 23.546], [4.966, 2.457, 23.548], [3.217, 1.16, 23.919], [10.412, 4.089, 18.468], [1.461, 1.202, 21.969], [4.71, 5.649, 18.126], [3.106, 7.954, 20.196], [6.715, 10.295, 22.451], [10.196, 9.123, 18.432], [6.536, 4.245, 16.742], [4.713, 8.15, 18.148], [8.465, 2.457, 23.553], [2.813, 8.346, 13.995], [6.42, 7.095, 16.585], [6.719, 1.162, 23.927], [0.831, 2.251, 14.609], [4.632, 3.161, 19.342], [1.577, 6.775, 19.919], [4.774, 1.146, 16.127], [3.86, 7.167, 15.879], [8.05, 5.905, 16.227], [7.403, 6.303, 12.683], [1.894, 8.883, 12.3], [5.092, 9.044, 13.952], [2.019, 5.491, 15.679], [8.575, 10.346, 18.234], [7.944, 0.719, 14.504], [1.299, 3.384, 17.101], [6.745, 9.178, 17.742], [8.806, 4.929, 12.633], [10.055, 5.446, 16.725], [0.155, 8.315, 13.07], [1.742, 0.326, 12.762], [1.288, 7.75, 17.628], [6.366, 10.217, 15.703], [1.553, 5.543, 18.232], [8.67, 6.996, 14.615], [1.758, 3.029, 19.538], [3.451, 6.1, 13.759], [10.45, 2.957, 12.029]]}, "structure_after_r2SCAN": {"cell_angstrom": [10.5, 10.5, 29.0], "elements": "O O O O O O Si Si O Si Si O Si Si O O O Si O O O O O Si O Si O O O O O O Si O O Si Si Si O Si O O O O Si O O O Si O O Si Si Si O Si O O O Si O Si O O O Si O O O Si O O O Hf O Hf O O Hf O O O O O Hf Hf O O O O O O Hf O Hf O O O O Hf O O O O O O Hf Hf Hf Hf O O Hf O O O Hf Hf O O O Hf O O O Hf Hf Hf O Hf O O O Hf Hf O O Hf O O O O O Hf Zr O Zr Zr Zr Y O O Y O Y O O O O O O O O O Y O", "tags": "0100101101011100000011111000011001011101100101010000111000100011111111112112211222121222121121121111222111121211222221222121222221211211121121111111111111111111111111", "positions_angstrom": [[6.141, 8.973, 7.318], [8.024, 3.3, 10.773], [9.391, 1.949, 9.078], [10.166, 5.298, 6.272], [1.022, 7.79, 9.935], [6.963, 2.756, 8.43], [8.324, 3.204, 9.217], [0.796, 6.326, 16.522], [1.742, 6.793, 5.5], [4.771, 8.779, 10.401], [8.683, 5.002, 6.878], [6.926, 5.011, 14.447], [4.713, 6.963, 16.962], [1.572, 0.937, 14.165], [5.403, 3.307, 6.472], [3.148, 7.397, 7.676], [1.824, 9.548, 8.001], [3.17, 6.574, 6.272], [3.683, 3.306, 8.45], [4.172, 9.455, 9.067], [8.173, 2.457, 13.297], [6.03, 2.36, 15.056], [8.05, 8.104, 12.1], [3.136, 4.047, 9.798], [6.296, 9.236, 10.574], [0.199, 6.823, 6.022], [8.494, 9.266, 6.594], [4.538, 7.1, 5.543], [6.724, 8.22, 5.022], [2.17, 3.206, 10.764], [0.557, 5.284, 11.124], [7.877, 6.436, 6.656], [0.592, 8.653, 8.588], [2.356, 5.438, 9.351], [10.077, 9.801, 9.071], [9.009, 0.413, 9.557], [9.725, 8.173, 14.351], [5.839, 3.977, 15.092], [7.638, 0.006, 8.832], [7.461, 9.529, 11.649], [3.074, 1.584, 14.553], [3.407, 5.007, 6.523], [8.854, 4.558, 8.451], [4.667, 7.198, 10.116], [5.357, 8.448, 5.961], [6.722, 10.192, 12.939], [4.016, 9.436, 6.303], [1.959, 4.274, 13.196], [8.147, 7.855, 5.812], [7.968, 3.675, 6.192], [6.979, 1.038, 6.484], [7.304, 10.127, 7.305], [1.128, 3.908, 11.836], [5.359, 5.75, 9.965], [4.328, 4.371, 14.69], [4.506, 4.257, 7.439], [0.11, 7.644, 7.424], [5.345, 5.358, 8.352], [1.192, 10.272, 15.222], [3.329, 9.028, 7.751], [9.567, 7.525, 5.044], [6.842, 2.643, 6.82], [5.416, 7.054, 13.302], [9.106, 9.536, 14.901], [3.917, 9.239, 11.709], [8.808, 3.412, 12.212], [4.402, 4.606, 10.666], [8.131, 5.037, 18.311], [6.718, 5.791, 10.792], [1.601, 6.322, 10.479], [0.428, 7.526, 15.339], [8.622, 0.072, 11.11], [10.004, 3.68, 23.855], [2.207, 8.8, 15.894], [1.045, 10.416, 18.07], [10.002, 10.37, 22.329], [4.752, 9.252, 22.042], [6.552, 7.793, 19.591], [4.595, 7.012, 19.816], [4.752, 6.53, 21.843], [4.753, 4.0, 22.033], [6.5, 3.681, 23.852], [3.611, 2.911, 16.769], [8.252, 9.256, 22.036], [4.876, 1.297, 19.715], [6.502, 5.119, 22.323], [10.005, 6.486, 23.794], [10.0, 1.237, 23.806], [6.844, 2.449, 19.271], [1.251, 9.25, 22.038], [10.08, 5.288, 20.105], [3.021, 5.436, 20.135], [1.251, 7.778, 23.426], [3.035, 0.511, 20.131], [2.833, 4.045, 18.276], [8.253, 4.005, 22.04], [6.403, 5.367, 20.206], [2.463, 6.862, 11.733], [10.035, 7.868, 19.829], [8.249, 1.094, 19.709], [4.76, 1.279, 21.845], [8.252, 6.533, 21.84], [2.999, 8.926, 23.856], [6.475, 0.075, 20.219], [9.673, 2.341, 19.026], [3.823, 9.856, 15.715], [6.183, 4.168, 18.644], [1.252, 2.531, 23.431], [8.235, 6.688, 19.606], [4.752, 7.78, 23.429], [8.538, 7.674, 17.72], [5.067, 0.579, 17.907], [10.004, 5.117, 22.323], [3.003, 6.484, 23.798], [1.257, 6.528, 21.84], [10.0, 8.928, 23.853], [3.002, 10.365, 22.328], [2.136, 3.445, 15.204], [6.501, 6.487, 23.797], [6.502, 8.929, 23.855], [8.253, 1.285, 21.845], [1.172, 1.149, 19.625], [1.254, 3.998, 22.036], [10.011, 10.494, 20.196], [3.003, 3.678, 23.853], [3.003, 5.116, 22.323], [8.251, 7.783, 23.425], [4.754, 2.533, 23.427], [3.005, 1.236, 23.798], [10.238, 4.124, 18.369], [1.248, 1.278, 21.848], [4.539, 5.67, 18.015], [2.904, 8.006, 20.08], [6.502, 10.371, 22.33], [9.999, 9.163, 18.291], [6.391, 4.336, 16.637], [4.491, 8.17, 18.019], [8.253, 2.532, 23.432], [2.69, 8.349, 13.899], [6.253, 7.152, 16.492], [6.507, 1.238, 23.805], [0.681, 2.228, 14.525], [4.445, 3.215, 19.259], [1.373, 6.838, 19.793], [4.612, 1.17, 16.013], [3.712, 7.144, 15.762], [7.89, 5.952, 16.151], [7.323, 6.316, 12.635], [1.786, 8.87, 12.192], [4.981, 9.079, 13.829], [1.875, 5.488, 15.613], [8.378, 10.382, 18.113], [7.848, 0.767, 14.47], [1.12, 3.392, 17.008], [6.52, 9.238, 17.638], [8.776, 4.977, 12.59], [9.889, 5.467, 16.627], [0.058, 8.292, 12.963], [1.592, 0.299, 12.688], [1.11, 7.771, 17.535], [6.239, 10.278, 15.642], [1.367, 5.569, 18.136], [8.551, 7.011, 14.544], [1.579, 3.092, 19.445], [3.367, 6.104, 13.67], [10.363, 2.948, 11.962]]}, "run_times": ["melt and quench of 2 cells with the learned potential PET-MAD, 64 runs (166 atoms): 2,063 to 6,118 s each on 4 vCPUs (AMD EPYC, Intel Xeon).", "r²SCAN relaxation, 128 runs (166 atoms): 125 to 1,102 s each on 16 vCPUs (AMD EPYC, Intel Xeon).", "HSE06 single point, 4 runs (166 atoms): 423 to 1,475 s each on 16 vCPUs (AMD EPYC, Intel Xeon)."]}